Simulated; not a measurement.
{"formula": "Ra2SrCl6", "space_group": "Immm", "property": "spin–orbit splittings at the band edges", "method": {"name": "r²SCAN with spin–orbit coupling", "program": "dft", "known_error": "In our tests on 11 semiconductors with no atom heavier than tellurium, r²SCAN's split-off energies were typically 5% under the measured ones (in Carrier and Wei, arXiv:cond-mat/0403409), while its gaps are usually too narrow, and its spin splittings have had only one test against measurement (Sakano et al., arXiv:1205.3005)."}, "notes": ["The bands, and so the gap, were made self-consistent with spin–orbit coupling, with no atom moved.", "The crystal has an inversion, which with time reversal keeps every level twofold, so no band's spins are split.", "Coordinates of k are in the reciprocal axes of the conventional cell.", "The remaining notes are on the crystal's structure and ground state.", "Nearly all the compounds of Ra from which the hull is built are copies of like elements' compounds, so a missing competing phase is likelier than usual.", "The gap of a halide in r²SCAN+rVV10 is typically 25 to 35% too narrow, by our tests."], "values": {"r²SCAN_gap_without_the_coupling_eV": 5.8, "r²SCAN_gap_with_the_coupling_eV": 5.8, "valence_top_at": "zone-boundary point k = (0, 0, 1)", "conduction_bottom_at": "Γ", "valence_spin_splitting_meV": 0, "valence_spin_splitting_coefficient_α_eV_Å": 0, "conduction_spin_splitting_meV": 0, "conduction_spin_splitting_coefficient_α_eV_Å": 0}, "structure": {"cell": {"a": 5.165, "b": 7.337, "c": 15.433}, "sites": [["Ra", "4i", 0, 0, 0.3354], ["Sr", "2a", 0, 0, 0], ["Cl", "4h", 0, 0.2681, 0.5], ["Cl", "8l", 0, 0.2406, 0.1597]], "relaxed_in": "r²SCAN+rVV10", "starting_structure": "a guess, made by putting other elements into another crystal's structure, with its cell estimated from like compounds, by learned potentials and a fit to DFT's volumes"}, "ground_state": {"method": "r²SCAN+rVV10", "program": "dft", "energy_above_hull_meV_per_atom": 28, "magnetic_order": "none"}, "notes_on_the_results": {"notes": ["Without the coupling, neither edge is a threefold level that lies clear of the other bands, so no split-off energy is given.", "The remaining notes are on the crystal's structure and ground state.", "The crystal lies 28 meV per atom above another structure of this formula, one built by analogy in space group P-62m."]}, "run_times": {"this_property": ["r²SCAN single point, 2 runs (9 atoms): 15 s (45 k-points) and 15 s (135 k-points) on 4 vCPUs (Intel Xeon).", "r²SCAN single point with band energies, 2 runs (9 atoms, 45 k-points): 13 s (bands at 13 k-points) and 20 s (bands at 61 k-points) on 4 vCPUs (Intel Xeon).", "r²SCAN+SOC single point with band energies (9 atoms, 45 k-points, with a search for the band edges over many further k-points): 1.8 min on 16 vCPUs (Intel Xeon).", "Together these used 33 vCPU-minutes."]}}